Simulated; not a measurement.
{"series": "Al through sheets with a divacancy", "what_changes": "the sheet", "about": "These values are gathered from the members' own records, and the series may have further members that aren't given here. A pair of members is compared in the methods that have both. The methods disagree on it if two put it in opposite orders, each by more than any stated margin, and it's otherwise too close to tell if one is within that margin. Signs are counted likewise. A percentage is null where the mean size is within the margin. Agreement between methods doesn't show that they're right.", "quantities": [{"quantity": "the barrier for one neutral atom to pass through, from where it lands on the upper face (0 where it falls into the opening; a low one can hide a deep trap, as it leaves out the energy to get away), in eV", "methods_and_checks": ["Plane-wave PAW DFT in our DFT code, on a neutral, free-standing sheet. r²SCAN+rVV10 (in TaS₂ and NbS₂, rev-vdW-DF2) relaxed the minima and paths, which the learned potential PET-MAD-S 1.6 proposed, and the other functionals are single points at its structures. The barriers are unchecked, as we found no measured one for a metal's passage through a known opening. Against related measurements, mostly on supported sheets or bulk crystals, r²SCAN+rVV10 missed two of our marks. Taking a top under the free atom's energy plus 0.3 eV as passable, it gave 4 of 5 reported outcomes (3 of them inferred with DFT's help), but not the only one that was blocked, Au at bilayer silica. For K on graphene it gave a binding 46% (0.46 eV) stronger, and a height just over 7% lower, than those on graphite, against marks of 25% and 7%. It met our marks on 6 bond lengths in graphene's holes (1.2% off on average; 4 are EXAFS fits of N-doped carbon powders) and on adatoms' sites and magnetism (5 of 6 right, but not Co's site). The search can miss a lower path or minimum. A second one, with other random starts and twice the effort, moved 5 of 58 random cases' barriers by over 0.1 eV: one down by 0.4 eV (53%), and four up by 8 to 14%. Another learned potential led DFT to a barrier over 0.1 eV lower in 2 of 27 (by 4 to 5%), and to such a deeper minimum in 1 of 28 (by 7% of its binding). Cells about twice as large moved 10 barriers by 0.05 eV on average (1.5% of their mean, but 45% of the smallest), and their binding energies by up to 7%, though the cases that depend most on the k-mesh weren't among them. In 4 cases VASP, on the same structures, differed by up to 0.02 eV in the barrier (at most 8%) and up to 0.13 eV in the binding energy (29% of that one)."], "members": [{"member": "graphene", "note": "A trap lies on the path, out of which the atom has to climb about 3.7 eV in r²SCAN+rVV10, more than the barrier from above. In r²SCAN+rVV10 the opening holds the atom 4.7 eV more tightly than the perfect sheet does, so getting away costs more than passing.", "r²SCAN+rVV10": 0.27, "HSE06+rVV10": 0.47, "rev-vdW-DF2": 0.44, "RPBE": 0.5}, {"member": "monolayer h-BN", "note": "From above the atom relaxes as far as it does from below, so no barrier was found on the way in. What holds it back is the depth of its minimum. Another drop stopped further out, at a height of 0.8 Å and 0.3 eV higher in r²SCAN+rVV10, and the hop in from there wasn't climbed. In r²SCAN+rVV10 the opening holds the atom 8.0 eV more tightly than the perfect sheet does, so getting away costs more than passing.", "r²SCAN+rVV10": 0.0}]}, {"quantity": "the atom's binding energy in the deepest minimum that was found at the opening with the sheet's atoms in their places, from the free atom (positive where it binds), in eV", "methods_and_checks": ["Plane-wave PAW DFT in our DFT code, on a neutral, free-standing sheet. r²SCAN+rVV10 (in TaS₂ and NbS₂, rev-vdW-DF2) relaxed the minima and paths, which the learned potential PET-MAD-S 1.6 proposed, and the other functionals are single points at its structures. The barriers are unchecked, as we found no measured one for a metal's passage through a known opening. Against related measurements, mostly on supported sheets or bulk crystals, r²SCAN+rVV10 missed two of our marks. Taking a top under the free atom's energy plus 0.3 eV as passable, it gave 4 of 5 reported outcomes (3 of them inferred with DFT's help), but not the only one that was blocked, Au at bilayer silica. For K on graphene it gave a binding 46% (0.46 eV) stronger, and a height just over 7% lower, than those on graphite, against marks of 25% and 7%. It met our marks on 6 bond lengths in graphene's holes (1.2% off on average; 4 are EXAFS fits of N-doped carbon powders) and on adatoms' sites and magnetism (5 of 6 right, but not Co's site). The search can miss a lower path or minimum. A second one, with other random starts and twice the effort, moved 5 of 58 random cases' barriers by over 0.1 eV: one down by 0.4 eV (53%), and four up by 8 to 14%. Another learned potential led DFT to a barrier over 0.1 eV lower in 2 of 27 (by 4 to 5%), and to such a deeper minimum in 1 of 28 (by 7% of its binding). Cells about twice as large moved 10 barriers by 0.05 eV on average (1.5% of their mean, but 45% of the smallest), and their binding energies by up to 7%, though the cases that depend most on the k-mesh weren't among them. In 4 cases VASP, on the same structures, differed by up to 0.02 eV in the barrier (at most 8%) and up to 0.13 eV in the binding energy (29% of that one)."], "members": [{"member": "graphene", "r²SCAN+rVV10": 5.77, "HSE06+rVV10": 5.74, "rev-vdW-DF2": 4.9, "RPBE": 4.13}, {"member": "monolayer h-BN", "r²SCAN+rVV10": 8.29, "HSE06+rVV10": 8.43, "rev-vdW-DF2": 7.65, "RPBE": 7.0}], "agreement": {"margin": 0.1, "all methods": {"on_each_member's_sign": {"agree": 2, "disagree": 0}, "on_each_pair's_order": {"agree": 1, "disagree": 0}}, "HSE06+rVV10 against r²SCAN+rVV10": {"on_each_member's_sign": {"agree": 2, "disagree": 0}, "on_each_pair's_order": {"agree": 1, "disagree": 0}, "mean_difference": 0.055, "mean_absolute_difference_as_percent_of_the_mean_size": 1.2, "mean_absolute_difference_in_changes_between_members_as_percent_of_their_mean_size": 6.7}, "rev-vdW-DF2 against r²SCAN+rVV10": {"on_each_member's_sign": {"agree": 2, "disagree": 0}, "on_each_pair's_order": {"agree": 1, "disagree": 0}, "mean_difference": -0.755, "mean_absolute_difference_as_percent_of_the_mean_size": 10.7, "mean_absolute_difference_in_changes_between_members_as_percent_of_their_mean_size": 9.1}, "RPBE against r²SCAN+rVV10": {"on_each_member's_sign": {"agree": 2, "disagree": 0}, "on_each_pair's_order": {"agree": 1, "disagree": 0}, "mean_difference": -1.46, "mean_absolute_difference_as_percent_of_the_mean_size": 20.8, "mean_absolute_difference_in_changes_between_members_as_percent_of_their_mean_size": 13.9}}}]}